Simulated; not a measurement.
{"formula": "RuPd3Pt4", "space_group": "I4/mmm", "property": "magnetic ground state among collinear orders", "method": {"name": "r²SCAN", "program": "dft", "known_error": "On metals with no moment on V to Ni or in an f shell in our tests, it told rightly whether a magnet has a net moment or is an antiferromagnet in 4 of 7, gave moments to 7 of 18 that have no magnetic order, and made weak magnets' moments several times too large. Its competing phases and elements may have used any of our builds. Put on one zero, their energies agreed within 0.13 meV per atom in nine of ten, but about one magnetic run in fifty ended in another state."}, "notes": ["The moments are spins alone, and a site's is that within a sphere whose radius is about 0.4 of its atom's shortest bond.", "The values with spin–orbit coupling rest on a further run, with no atom moved and the spins started along c. All the others leave it out.", "The magnetic orders were compared without spin–orbit coupling, which is strong on Ru, and can change which is lowest.", "r²SCAN can give a metal moments that are too large, or that the real one lacks, and can choose the wrong order."], "caution": "Some of these results are doubtful; see the notes after them.", "structure": {"cell": {"a": 3.906, "c": 15.735}, "sites": [["Ru", "2a", 0, 0, 0], ["Pd", "2b", 0, 0, 0.5], ["Pd", "4e", 0, 0, 0.2495], ["Pt", "8g", 0, 0.5, 0.1225]], "relaxed_in": "r²SCAN", "starting_structure": "a calculated one from the Alexandria database"}, "values": {"magnetic_order": "antiferromagnetic", "kind_of_order_is_decided_in_this_method": true, "net_moment_μB_per_formula_unit": 0.0, "site_moments_μB": {"Ru": [1.81, -1.81], "Pt": [0.1, -0.1, 0.02, -0.02]}, "with_spin_orbit": {"sizes_of_spin_moments_μB": {"Ru": 1.68}}, "without_it_on_the_same_k_points": {"sizes_of_spin_moments_μB": {"Ru": 1.81}}, "list_of_orders": [{"order": "the ground state's order (spins opposed in half of the Ru–Ru pairs at 3.93 Å and half at 8.28 Å)", "energy_meV_per_magnetic_atom": -12.2}, {"order": "spins opposed in none of the Ru–Ru pairs at 3.93 Å and all at 8.28 Å", "energy_meV_per_magnetic_atom": -5.2}, {"order": "spins opposed in 1/4 of the Ru–Ru pairs at 3.93 Å and 3/4 at 8.28 Å", "energy_meV_per_magnetic_atom": -0.5}, {"order": "parallel spins", "energy_meV_per_magnetic_atom": 0}, {"order": "spins opposed in all of the Ru–Ru pairs at 3.93 Å and half at 8.28 Å (1.4 μB on Ru)", "energy_meV_per_magnetic_atom": 75}]}, "ground_state": {"method": "r²SCAN", "program": "dft", "energy_above_hull_meV_per_atom": 35}, "notes_on_the_results": {"notes": ["By their coarse meshes of k-points, the list's energies can be several meV off.", "Spins are opposed in half of the Ru–Ru pairs at 3.91 Å and in all at 5.52 Å. The spins form alternating (101) layers, 3.8 Å apart.", "This is the lowest state found from eight collinear starts. The list's distances and energies, per Ru, are from rougher runs with fewer k-points, on the structure relaxed from parallel spins. With the two compared states relaxed and with the full k-points, this state lies 30 meV per Ru below parallel spins. The list leaves out further states, from +2.0 up."]}}